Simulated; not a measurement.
{"formula": "Ba2EuNbO6", "space_group": "C2/c", "property": "magnetic ordering temperature, exchange couplings and magnons", "method": {"name": "r²SCAN+U (U = 5.4 eV on Eu) linear response, with a classical Monte Carlo", "program": "The DFT code and UppASD 6.0.2", "known_error": "Our tests had too few crystals with such spins to give its error."}, "notes": ["These values belong to the calculated collinear order, which may well not be the real one, and another order would have others.", "The spins are turned slightly, with all the electrons free to relax, and the energy is mapped on E = −Σ J e·e over pairs of unit vectors, so a positive J favours parallel spins.", "The response is on a k-mesh of 75 points, with 212 empty bands and a smearing of 0.05 eV.", "The Curie–Weiss temperature is much rougher than an ordering temperature, and can have the wrong sign where couplings compete.", "With the same couplings, quantum spins S would have mean-field and Curie–Weiss temperatures (S + 1)/S times as large as these classical ones.", "The model leaves out the spins' dipolar energy, which matters where they order at a few kelvin.", "With a U the couplings and magnons may still be too strong. Classical spins order too low, which can hide that in the temperature.", "The remaining notes are on the crystal's structure and ground state.", "The crystal's structure is within 0.1 Å of space group C2/m.", "r²SCAN puts Eu's filled 4f levels too high, which narrows the gap of a compound of divalent Eu or closes it, and its volume can be 5% too small. It also binds trivalent Eu too weakly, by about 0.6 eV for each Eu atom beyond its usual error, in our test against measurement.", "Beside the open 4f shell of trivalent Ce, Eu or Yb, the gap in r²SCAN usually opens at the 4f levels, and was 4 to 8 times too narrow in our tests on five oxides.", "r²SCAN can choose the wrong magnetic order, or give one to a crystal that really has none."], "caution": "Some of these results are doubtful; see the notes after them.", "structure": {"cell": {"a": 10.459, "b": 6, "c": 10.416, "beta": 108.93}, "sites": [["Ba", "8f", 0.1231, 0.2493, 0.6243], ["Eu", "4c", 0.25, 0.25, 0], ["Nb", "4e", 0, 0.249, 0.25], ["O", "8f", 0.1007, 0.0141, 0.3802], ["O", "8f", 0.1019, 0.484, 0.3788], ["O", "8f", 0.1428, 0.2468, 0.1606]], "relaxed_in": "r²SCAN", "starting_structure": "a calculated one from the Materials Project"}, "values": {"curie_temperature_K": null}, "ground_state": {"method": "r²SCAN", "program": "dft", "energy_above_hull_meV_per_atom": 0, "magnetic_order": "ferromagnetic", "kind_of_order_is_decided_in_this_method": false}, "notes_on_the_results": {"notes": ["None of the figures below is given as a value, since its Eu has the moment of the trivalent ion, whose real orbital moment cancels its spin, so that the real crystal may lack the model's spins on Eu.", "In this calculation it is an insulator. Its spins are Eu 5.99 μB, with what they induce around them.", "The chief couplings in meV, each with the first atom's number of such neighbours: Eu–Eu +0.01 (6 at 6.01 Å), +0.01 (4 at 6.03 Å), +0.01 (2 at 6.07 Å), −0.03 (2 at 8.49 Å), −0.04 (4 at 8.53 Å).", "All of one atom's couplings add up to: Eu −0.07 meV. The model fades them out between 7 and 14 Å, and each sum is of the faded ones, though the chief couplings are given whole.", "Cooled in UppASD, the model ends in a spiral or canted state, 0.13 meV per spin below this order. In that state the Eu–Eu pairs at 8.49 Å that are parallel in this order have a mean cosine of −1.00, and the Eu–Eu pairs at 8.53 Å that are parallel in this order have a mean cosine of −1.00.", "In a classical Monte Carlo (UppASD) the cooled state orders at 0.57 K, against 0.75 K in mean field. That state isn't the collinear order that was calculated. Couplings from small turns may not hold so far from the calculated order, so they suggest only that turning some spins would lower it. The order's stiffness depends on distant couplings, which fade out of the model between 7 and 14 Å, so the Monte Carlo's figure is rough. The Curie–Weiss temperature is −0.28 K.", "In our tests this response put near neighbours' couplings up to about 4 meV too far in favour of the order that it started from. With couplings as weak as these, that can decide whether the order is stable, and raise its temperature and its magnons' energies and speeds.", "The remaining notes are on the crystal's structure and ground state.", "The crystal's relaxation began in space group I4/m with 10 atoms in the primitive cell, and didn't keep that symmetry.", "Its Eu has a moment of about 6 μB, which marks it as trivalent, or nearly so. The real trivalent ion has no moment in its ground state, since its orbital moment, which is left out here, cancels its spin. r²SCAN also puts its one empty majority-spin 4f level at or just above the Fermi level, which closes any real gap or makes it far too narrow."]}, "run_times": {"this_property": ["r²SCAN+U single point (20 atoms, 60 k-points, spin-polarised, light settings): 16 s on 16 vCPUs (AMD EPYC).", "r²SCAN+U single point with exchange couplings (20 atoms, 75 k-points, spin-polarised): 7.4 min on 16 vCPUs (AMD EPYC).", "UppASD, classical Heisenberg Monte Carlo temperature scan with the model's ground state (2 spins and 78 couplings per cell, supercells of some thousands of spins): 24 s on 16 vCPUs (AMD EPYC).", "Together these used 2.2 vCPU-hours."]}}